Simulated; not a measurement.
{"formula": "YZrIn2", "space_group": "Pmmm", "property": "magnetic ground state among collinear orders", "method": {"name": "r²SCAN", "program": "dft", "known_error": "On metals with no moment on V to Ni or in an f shell in our tests, it told rightly whether a magnet has a net moment or is an antiferromagnet in 4 of 7, gave moments to 7 of 18 that have no magnetic order, and made weak magnets' moments several times too large. Its competing phases and elements may have used any of our builds. Put on one zero, their energies agreed within 0.13 meV per atom in nine of ten, but about one magnetic run in fifty ended in another state."}, "notes": ["The moments are spins alone, and a site's is that within a sphere whose radius is about 0.4 of its atom's shortest bond.", "r²SCAN can give a metal moments that are too large, or that the real one lacks, and can choose the wrong order."], "caution": "Some of these results are doubtful; see the notes after them.", "values": {"magnetic_order": "antiferromagnetic", "kind_of_order_is_decided_in_this_method": false, "net_moment_μB_per_formula_unit": 0.0, "site_moments_μB": {"Y": [0.31, -0.31], "Zr": [0.3, -0.3]}, "list_of_orders": [{"order": "the ground state's order (spins opposed in none of the Y–Y pairs at 3.28 Å, none of the Y–Zr pairs at 3.33 Å and all of the Y–Y pairs at 4.41 Å)", "energy_meV_per_magnetic_atom": -1.5}, {"order": "spins opposed in none of the Y–Y pairs at 3.28 Å, none of the Y–Zr pairs at 3.33 Å and half of the Y–Y pairs at 4.41 Å", "energy_meV_per_magnetic_atom": -1.4}, {"order": "parallel spins", "energy_meV_per_magnetic_atom": 0}, {"order": "spins opposed in all of the Y–Y pairs at 3.28 Å, none of the Y–Zr pairs at 3.33 Å and none of the Y–Y pairs at 4.41 Å (0.2 μB on Y and 0.4 μB on Zr)", "energy_meV_per_magnetic_atom": 8.8}]}, "structure": {"cell": {"a": 3.265, "b": 4.415, "c": 6.668}, "sites": [["Y", "1a", 0, 0, 0], ["Zr", "1c", 0, 0, 0.5], ["In", "2t", 0.5, 0.5, 0.2671]], "relaxed_in": "r²SCAN", "starting_structure": "a calculated one from the Alexandria database"}, "ground_state": {"method": "r²SCAN", "program": "dft", "energy_above_hull_meV_per_atom": 43}, "notes_on_the_results": {"notes": ["By their coarse meshes of k-points, the list's energies can be several meV off.", "The magnetic order is undecided, since the lowest states are too close to rank with confidence. One of them has a net moment of 0.9 μB per formula unit, and the values are for another. Spins are parallel out to 3.33 Å, and opposed in all of the Y–Y pairs at 4.42 Å and in all of the Zr–Zr pairs at 4.42 Å. The spins form alternating (010) layers, 4.4 Å apart.", "This is the lowest state found from 13 collinear starts. The list's distances and energies, per Y or Zr atom, are from rougher runs with fewer k-points, on the structure relaxed from parallel spins. With the two compared states relaxed and with the full k-points, this state lies 2.8 meV per Y or Zr atom below parallel spins. The list leaves out further states, from +7.0 up."]}}